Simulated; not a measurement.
{"fragment": "CH", "formula": "CH", "covered_by": "N*, 6 in the cell, or 5.8 a nm²", "face": "Ir(111)", "about": "Part of a network of reactions for the thermal atomic layer deposition of Ir on itself. The slab was cut from the crystal at rev-vdW-DF2's lattice (a = 3.859 Å), and is 11.1 Å thick, with its lowest 67% of atoms held. In rev-vdW-DF2's tests of this slab with Cl, CO and an adatom, a finer k-mesh than the energies' moved an energy of adsorption by up to 0.02 eV (1.0%), a wider cell (where the site was the same) by 0.05 eV (2.3%), and more held layers by 0.06 eV (2.9%), where the percentages are of those energies' mean size.", "method": "Plane-wave PAW DFT in our DFT code. rev-vdW-DF2 made the structures and vibrations, from starts that learned potentials proposed, and r²SCAN+rVV10, optB88-vdW and RPBE are single points on those structures. optB88-vdW is close kin to rev-vdW-DF2, so their agreement shows little. RPBE has no dispersion, so it binds large fragments too weakly, to the slab and to each other. A star marks what is adsorbed. Energies are electronic, with no zero-point energy unless they say so. PET-MAD ran with D3 dispersion. The slab is Ir96, with its lowest 64 atoms held, in a cell of 1.03 nm² by 27.5 Å, with a dipole correction. Its k-mesh is 2×2 shifted for structures and 3×3 shifted for energies, which are extrapolated from a Gaussian smearing of 0.2 eV. Each energy had a search for lower electronic states. rev-vdW-DF2's also tested for a magnet, and the other methods have spin only where it found one. In a bond or a structure the slab's atoms are marked (s) and the layer's (l), and z is from the slab's highest atom under the layer alone. Atoms count as bonded within 1.22 times the sum of their covalent radii plus 0.1 Å, and hollows of different stacking aren't told apart. Wavenumbers are with the slab held still, so by the reduced mass the stretch of a bond to one of its atoms is too low, by up to about half where that atom is much the lighter. The layer is held still too, so the stretch of a heavy atom's bond to one of its light atoms can be several times too low. The layer's copies are spectators, and whatever the equation names is added to them. Every structure has that same count, which stay whole on the slab but are arranged anew, and its energy is taken against the layer alone, as its own search arranged it, which needn't be the lowest way. What is added can squeeze the spectators into the rest of a small cell, which can cost more than on a wide face at this coverage. Only a metal atom that is added, bare or in a complex, may bond to spectators, and not if one of its ligands is their like. Any other bond to one counts as another species, and so as another step. Whether such a layer would form, or last at a process's temperature, isn't tested here.", "the_layer_alone_in_rev-vdW-DF2": {"copies_by_their_bonds": {"N to 3 Ir": 6}}, "known_errors": ["Against 9 binding energies of H, O and small molecules on Ru, Rh and Ir, derived from measurements, the mean absolute error was 0.33 eV (29% of the mean size) in rev-vdW-DF2, 0.49 (43%) in r²SCAN+rVV10, 0.33 (29%) in optB88-vdW and 0.29 (25%) in RPBE. In rev-vdW-DF2, all of them were too strong. RPBE's error is mostly that of NH₃ and two alkanes, which it binds too weakly or not at all. In rev-vdW-DF2, 7 differences between them of over 0.2 eV (0.61 on average) were 25% off, and 100% had the right sign. So rev-vdW-DF2 missed our pass mark (0.2 eV and 25%, with differences under 50% off and 85% right in sign). Trends between faces are barely tested. No measured case had a halogen, a precursor or a large ligand, or was on Mo or a compound.", "That check is of clean faces. Among spectators only two values were checked, water's binding among O on Ru and CO's barrier to burning among O on Rh (with 0.44 of a layer, against the measured 0.5), and the mean absolute error was 0.18 eV (20% of the mean size) in rev-vdW-DF2, 0.33 (37%) in r²SCAN+rVV10, 0.18 (21%) in optB88-vdW and 0.27 (30%) in RPBE. These are too few for a pass.", "A lower arrangement may exist. A fragment that is no step's reactant has seldom had such a start.", "Of 161 random states and tops on covered faces, a search twice as long from another seed found one lower by over 0.1 eV for 29 (18%), by 1.12 eV at most, and only a higher one for 25. It found one for 1 of the 2 that had none.", "In 14 random cases with no spin in the narrower cells, VASP's r²SCAN+rVV10 gave the saddles' heights over their two ends within 0.008 eV of this program's on average (1.0% of their mean size), and 0.04 eV at worst."], "search": "The learned potential PET-MAD relaxed 72 starts, and then 32 changes to the lowest. Some were set aside, as it bonded to a spectator (12 starts). Another learned potential relaxed the lowest again. DFT relaxed 3 of the proposed structures.", "reaction": "CH4(g) → CH* + 1.5 H2(g)", "its_energy_eV": {"covered": {"rev-vdW-DF2": 1.13, "r²SCAN+rVV10": 1.17, "optB88-vdW": 1.21, "RPBE": 1.57, "range": "0.44 eV, 35% of their mean size (0.08 eV without RPBE)", "signs": "agree"}, "clean": {"rev-vdW-DF2": 0.41, "r²SCAN+rVV10": 0.41, "optB88-vdW": 0.49, "RPBE": 0.82}}, "rise_from_the_clean_face_eV": {"rev-vdW-DF2": 0.72, "r²SCAN+rVV10": 0.76, "optB88-vdW": 0.73, "RPBE": 0.75, "range": "0.04 eV, 5% of their mean size (0.04 eV without RPBE)", "signs": "agree"}, "in_rev-vdW-DF2": {"bonded": "C to 3 Ir", "bonded_on_the_clean_face": "C to 3 Ir", "bonds_to_the_slab_Å": {"C1–Ir(s)": [1.98, 2.03, 2.04]}, "own_bonds_Å": {"C1–H2": 1.1}, "bader_charge_e": -0.23, "bader_charges_e": {"C1": -0.36, "H2": 0.13}, "work_function_eV": {"the_layer_alone": 6.12, "with_it": 5.89}, "wavenumbers_cm-1": "455 479 653 779 810 3036", "to_the_nearest_spectators_Å": ["C1–N(l) 2.81", "C1–N(l) 2.95", "C1–N(l) 3.00"], "structure_Å": "C1 0.00 0.00 1.19; H2 0.00 -0.04 2.29; Ir(s) -1.46 -0.71 -0.04; Ir(s) 1.30 -0.72 -0.12; Ir(s) -0.06 1.67 0.03; N(l) -1.56 -2.34 1.12; N(l) 1.45 2.57 1.09; N(l) -1.58 2.55 1.11"}, "run_times": ["a search for a fragment's layers with the learned potential PET-MAD (116 atoms): 1,474 s on 16 vCPUs (AMD EPYC).", "anneals by molecular dynamics, and relaxations with a learned potential, and not DFT (102 atoms): 120 s on one shared H100.", "relaxations with a learned potential, and not DFT, 2 runs (102 to 104 atoms): 1 s each on one shared H100.", "rev-vdW-DF2 relaxation of a slab in our DFT code, 7 runs (102 to 104 atoms): 79 to 109 s each on 16 vCPUs (AMD EPYC).", "rev-vdW-DF2 single point on a slab in our DFT code, with a search for lower electronic states, 3 runs (102 to 104 atoms): 48 to 541 s each on 16 vCPUs (AMD EPYC).", "a search for a fragment's poses with the learned potential PET-MAD (98 atoms): 98 s on 16 vCPUs (AMD EPYC).", "a search for a fragment's poses among spectators with the learned potential PET-MAD (104 atoms): 245 s on 16 vCPUs (AMD EPYC).", "r²SCAN+rVV10 single point on a slab in our DFT code, with a search for lower electronic states, 2 runs (102 to 104 atoms): 267 to 351 s each on 16 vCPUs (AMD EPYC).", "optB88-vdW single point on a slab in our DFT code, with a search for lower electronic states, 2 runs (102 to 104 atoms): 83 to 112 s each on 16 vCPUs (AMD EPYC, Intel Xeon).", "RPBE single point on a slab in our DFT code, with a search for lower electronic states, 2 runs (102 to 104 atoms): 47 to 71 s each on 16 vCPUs (AMD EPYC).", "rev-vdW-DF2 force constants of an adsorbate by finite differences in our DFT code (104 atoms): 937 s on 16 vCPUs (Intel Xeon)."]}